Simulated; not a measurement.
{"formula": "Ca3HfSi2O9", "space_group": "P2_1/c", "property": "electronic permittivity and Born charges", "method": {"name": "HSE06 perturbation theory, with the ions held, on the structure from r²SCAN", "program": "dft", "known_error": "In our tests of HSE06 on 19 crystals without moments, the electronic permittivity was typically 2% from the measured one, and at worst 35% too low."}, "notes": ["The indices and the reflectance, at normal incidence, hold well below the gap and above the vibrations, and the polarisability is by Clausius and Mossotti's relation. A single permittivity is a mean over directions, and the single index and the reflectance follow from the mean electronic permittivity. The principal indices are listed lowest first, and the birefringence is their spread.", "Tensors have x along a and y in the plane of a and b, and a Born tensor is that of the atom at its site's listed position, with a row for each direction of the field. An element's sites are numbered in the structure's order.", "The structure's stability wasn't tested in HSE06.", "The values leave out spin–orbit coupling.", "The remaining notes are on the crystal's structure and ground state.", "The gap in r²SCAN is typically 20 to 30% too narrow, by our tests."], "values": {"electronic_permittivity": 2.97, "refractive_index": 1.72, "principal_refractive_indices": [1.712, 1.723, 1.731], "birefringence": 0.019, "reflectance_below_the_gap": 0.07, "electronic_polarisability_Å3_per_formula_unit": 18.4, "electronic_permittivity_tensor": [[2.99, 0, 0.01], [0, 2.93, 0], [0.01, 0, 2.97]], "born_charges_e": [{"site": "Ca1", "mean": 2.47, "tensor": [[2.45, 0.07, 0.03], [0.1, 2.5, -0.23], [0.01, -0.14, 2.45]]}, {"site": "Ca2", "mean": 2.34, "tensor": [[2.53, 0.26, -0.05], [0.14, 2.35, -0.14], [-0.04, -0.22, 2.15]]}, {"site": "Ca3", "mean": 2.41, "tensor": [[2.32, -0.01, -0.08], [0.09, 2.29, 0.19], [0.03, 0.14, 2.62]]}, {"site": "Hf", "mean": 4.66, "tensor": [[5.05, 0.41, 0.22], [0.39, 4.05, 0.19], [0.04, 0.36, 4.89]]}, {"site": "Si1", "mean": 3.13, "tensor": [[2.98, 0.18, 0.07], [0.02, 3.35, -0.18], [0.07, -0.5, 3.07]]}, {"site": "Si2", "mean": 3.11, "tensor": [[3.15, 0.23, -0.05], [0.16, 3.18, 0.23], [0.07, 0.41, 3.01]]}, {"site": "O1", "mean": -2.07, "tensor": [[-2.09, 0.5, 0.66], [0.42, -2.01, -0.46], [0.61, -0.5, -2.12]]}, {"site": "O2", "mean": -2.21, "tensor": [[-2.16, 0.01, -0.58], [-0.04, -2.35, 0.25], [-0.53, 0.31, -2.13]]}, {"site": "O3", "mean": -2.0, "tensor": [[-1.45, -0.24, 0.07], [-0.17, -2.64, -0.27], [0.07, -0.34, -1.9]]}, {"site": "O4", "mean": -1.85, "tensor": [[-1.61, -0.07, -0.09], [-0.04, -1.64, 0.1], [-0.08, 0.15, -2.3]]}, {"site": "O5", "mean": -2.05, "tensor": [[-1.96, -0.62, -0.73], [-0.48, -2.14, -0.43], [-0.68, -0.47, -2.05]]}, {"site": "O6", "mean": -2.21, "tensor": [[-2.75, -0.22, 0.57], [-0.36, -1.92, 0.25], [0.53, 0.07, -1.97]]}, {"site": "O7", "mean": -1.89, "tensor": [[-1.73, -0.2, -0.13], [-0.13, -2.03, -0.15], [-0.09, -0.13, -1.92]]}, {"site": "O8", "mean": -1.89, "tensor": [[-1.74, -0.05, 0.08], [-0.02, -1.57, -0.17], [0.07, -0.19, -2.35]]}, {"site": "O9", "mean": -1.95, "tensor": [[-2.99, -0.08, 0], [-0.05, -1.42, 0.16], [-0.09, 0.19, -1.43]]}]}, "structure": {"cell": {"a": 7.362, "b": 10.143, "c": 10.417, "beta": 91.27}, "sites": [["Ca", "4e", 0.1184, 0.1695, 0.0868], ["Ca", "4e", 0.3641, 0.0789, 0.3885], ["Ca", "4e", 0.3728, 0.6954, 0.4007], ["Hf", "4e", 0.1216, 0.562, 0.1156], ["Si", "4e", 0.1681, 0.6233, 0.6828], ["Si", "4e", 0.4011, 0.1366, 0.8077], ["O", "4e", 0.0853, 0.0035, 0.2549], ["O", "4e", 0.0929, 0.112, 0.5113], ["O", "4e", 0.1054, 0.7346, 0.2393], ["O", "4e", 0.1441, 0.6131, 0.5302], ["O", "4e", 0.3034, 0.0016, 0.7619], ["O", "4e", 0.3402, 0.6088, 0.0161], ["O", "4e", 0.3558, 0.2328, 0.2235], ["O", "4e", 0.3794, 0.1691, 0.9574], ["O", "4e", 0.384, 0.607, 0.728]], "relaxed_in": "r²SCAN", "starting_structure": "a calculated one from the Materials Project"}, "ground_state": {"method": "r²SCAN", "program": "dft", "energy_above_hull_meV_per_atom": 0, "magnetic_order": "none"}, "run_times": {"this_property": ["HSE06 single point (60 atoms, 4 k-points): 53 s on 16 vCPUs (Intel Xeon).", "HSE06 DFPT permittivity and Born charges with their ground state (60 atoms, 4 k-points, further k-points of its own for the field's response): 3.2 min on 32 vCPUs (Intel Xeon).", "Together these used 2.0 vCPU-hours."]}}